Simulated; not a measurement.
{"fragment": "AlBrI2", "formula": "AlBrI2", "face": "Al₃Ta(110)", "about": "Part of a network of reactions for the thermal atomic layer deposition of Al3Ta on itself. The slab was cut from the crystal at rev-vdW-DF2's lattice (a = 3.846, c = 8.550 Å), and is 8.1 Å thick, with its lowest 57% of atoms held and Al outermost. In rev-vdW-DF2 it had the lowest surface energy of 23 endings of 9 low-index faces that aren't polar, each in its smallest cell, at chemical potentials midway between those of the film's equilibria with its two neighbouring solids. In rev-vdW-DF2's tests of this slab with Cl, CO and an adatom, a finer k-mesh than the energies' moved an energy of adsorption by up to 0.01 eV (0.7%), a wider cell (where the site was the same) by 0.01 eV (0.6%), and more held layers by 0.04 eV (2.3%), where the percentages are of those energies' mean size.", "method": "Plane-wave PAW DFT. rev-vdW-DF2 made the structures and vibrations, from starts that learned potentials proposed, and r²SCAN+rVV10, optB88-vdW and RPBE are single points on those structures. optB88-vdW is close kin to rev-vdW-DF2, so their agreement shows little, and RPBE has no dispersion, so it binds large fragments too weakly. A star marks what is adsorbed. Each fragment is alone in its cell on a clean face, where a film that grows is crowded and rough. Energies are electronic, with no zero-point energy unless they say so. The slab is Al66Ta18, with its lowest 48 atoms held, in a cell of 1.40 nm² by 25 Å, with a dipole correction. Its k-mesh is 2×2 shifted for structures and 3×3 for energies, which are extrapolated from a Gaussian smearing of 0.2 eV. Each energy had a search for lower electronic states. rev-vdW-DF2's also tested for a magnet, and the other methods have spin only where it found one. Free molecules and solids were relaxed in rev-vdW-DF2 too, in cells and meshes of their own, and each method has one cutoff for them and the slab. Atoms count as bonded within 1.22 times the sum of their covalent radii plus 0.1 Å, and hollows of different stacking aren't told apart. Wavenumbers are with the slab held still, so by the reduced mass the stretch of a bond to one of its atoms is too low, by up to about half where that atom is much the lighter.", "search": "The learned potential PET-MAD relaxed 112 starts, which were made by docking it at random sites. It then tried 64 changes to the lowest. Another learned potential relaxed 144 more starts. DFT relaxed 5 of the proposed structures.", "known_errors": ["Against 9 binding energies of H, O and small molecules on Ru, Rh and Ir, derived from measurements, the mean absolute error was 0.33 eV (29% of the mean size) in rev-vdW-DF2, 0.49 (43%) in r²SCAN+rVV10, 0.33 (29%) in optB88-vdW and 0.29 (25%) in RPBE. In rev-vdW-DF2, all of them were too strong. RPBE's error is mostly that of NH₃ and two alkanes, which it binds too weakly or not at all. In rev-vdW-DF2, 7 differences between them of over 0.2 eV (0.61 on average) were 25% off, and 100% had the right sign. So rev-vdW-DF2 missed our pass mark (0.2 eV and 25%, with differences under 50% off and 85% right in sign). Trends between faces are barely tested. No measured case had a halogen, a precursor or a large ligand, or was on Mo or a compound.", "In all 26 whole reactions that were checked against tabulated enthalpies (of metal halides, carbonyls and RuO₄), all four methods put the way from the gaseous precursor to the film too far uphill, by a mean 1.6 to 1.9 eV a molecule (47% to 57% of the mean size). Their spread doesn't show this error, and how it's shared among the steps is unknown.", "A random 75 early fragments were searched again, about three times as hard and from another seed. In rev-vdW-DF2 that found a state over 0.1 eV lower (3% of a mean formation energy) in 6 of them, by at most 0.8 eV. The larger ones among them had had about 50 to 65 starts on PET-MAD, where later ones have 112."], "first_starts_that_became_something_else_on_PET-MAD": {"AlBrI* + I*": 2, "AlBr* + 2 I*": 1, "AlI2* + Br*": 1}, "adsorption_energy_eV": {"reaction": "AlBrI2(g) → AlBrI2*", "rev-vdW-DF2": -2.61, "r²SCAN+rVV10": -2.7, "optB88-vdW": -2.55, "RPBE": -1.56, "range": "1.14 eV, 48% of their mean size (0.15 eV without RPBE)", "signs": "agree"}, "formation_energy_eV": {"reaction": "Al(solid) + HBr(g) + 2 HI(g) → AlBrI2* + 1.5 H2(g)", "rev-vdW-DF2": -5.41, "r²SCAN+rVV10": -5.63, "optB88-vdW": -5.61, "RPBE": -4.32, "range": "1.31 eV, 25% of their mean size (0.22 eV without RPBE)", "signs": "agree"}, "desorption": {"about": "Whole, by detailed balance with an ideal gas, assuming that every collision sticks with no barrier, on 15 sites a nm². It may react sooner. The adsorbate's atoms vibrate harmonically on a rigid slab, with imaginary modes and those under 50 cm⁻¹ raised to that, which understates the entropy of what is loosely bound.", "°C": [200, 300, 400], "rev-vdW-DF2_zero_point_change_on_adsorbing_eV": 0.01, "free_energy_of_adsorption_at_10_Pa_eV": {"rev-vdW-DF2": [-1.22, -0.95, -0.68], "r²SCAN+rVV10": [-1.31, -1.04, -0.77], "optB88-vdW": [-1.17, -0.9, -0.62], "RPBE": [-0.18, 0.1, 0.37]}, "log10_rate_constant_per_s": {"rev-vdW-DF2": [-9.4, -4.7, -1.5], "r²SCAN+rVV10": [-10.4, -5.5, -2.2], "optB88-vdW": [-8.8, -4.3, -1.1], "RPBE": [1.7, 4.5, 6.3], "range": [12.1, 10.0, 8.5], "range_without_RPBE": [1.6, 1.2, 1.1]}}, "in_rev-vdW-DF2": {"bonded": "Al to 4 Al and 1 Ta; Br to 1 Al; I to 1 Al (×2)", "bonds_to_the_slab_Å": {"Al1–Ta(s)": [2.69], "Al1–Al(s)": [2.91, 2.93, 3.0, 3.03], "Br2–Al(s)": [2.61], "I3–Al(s)": [2.92], "I4–Al(s)": [3.0]}, "own_bonds_Å": {"Al1–Br2": 2.5, "Al1–I3": 2.72, "Al1–I4": 2.69}, "bader_charge_e": -0.96, "bader_charges_e": {"Al1": 1.23, "Br2": -0.81, "I3": -0.7, "I4": -0.69}, "work_function_eV": {"clean": 4.01, "with_it": 4.35}, "d_band_centre_of_the_bonded_atoms_when_clean_eV": 0.47, "largest_move_of_a_slab_atom_Å": 0.1, "wavenumbers_cm-1": "18 27 34 58 64 74 88 101 113 240 271 293", "poses_and_their_eV_above_it_on_the_structures_mesh": [["Al to 4 Al and 1 Ta; Br to 1 Al; I to 1 Al (×2)", 0.0], ["Al to 4 Al and 1 Ta; Br to 1 Al; I to 1 Al (×2)", 0.05]], "structure_Å": "Al1 0.00 0.00 1.48; Br2 -1.71 1.46 2.58; I3 -0.48 -2.30 2.83; I4 2.03 1.14 2.81; Ta(s) 0.01 -0.06 -1.21; Al(s) 1.41 -2.21 -0.03; Al(s) -1.40 2.13 0.07; Al(s) -1.39 -2.25 0.06; Al(s) 1.41 2.12 0.03"}, "run_times": ["a search for a fragment's poses with the learned potential PET-MAD (88 atoms): 331 s on 16 vCPUs (AMD EPYC).", "relaxations with a learned potential, and not DFT (88 atoms): 15 s on one shared H100.", "rev-vdW-DF2 relaxation of a slab, 6 runs (84 to 88 atoms): 35 to 158 s each on 16 vCPUs (AMD EPYC, Intel Xeon).", "rev-vdW-DF2 single point on a slab, with a search for lower electronic states, 3 runs (84 to 88 atoms): 18 to 363 s each on 16 vCPUs (AMD EPYC, Intel Xeon).", "r²SCAN+rVV10 single point on a slab, with a search for lower electronic states, 2 runs (84 to 88 atoms): 126 to 129 s each on 16 vCPUs (AMD EPYC).", "optB88-vdW single point on a slab, with a search for lower electronic states, 2 runs (84 to 88 atoms): 29 to 67 s each on 16 vCPUs (AMD EPYC).", "RPBE single point on a slab, with a search for lower electronic states, 2 runs (84 to 88 atoms): 28 to 130 s each on 16 vCPUs (AMD EPYC, Intel Xeon).", "rev-vdW-DF2 force constants of an adsorbate by finite differences in the DFT code (88 atoms): 882 s on 16 vCPUs (Intel Xeon)."]}